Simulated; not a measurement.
{"formula": "Sn4SiSe6", "space_group": "Cc", "property": "orbital make-up of the electronic states", "method": {"name": "r²SCAN+rVV10, with Löwdin's projections of the states", "program": "our DFT code", "known_error": "In our tests on 61 crystals, our DFT code and VASP agreed within 0.05 eV on a centre and 1 point on a share nine times in ten, but another choice of orbitals often changes a share by 10 to 60% of itself, and typically moves a centre by 0.1 eV, or by 0.3 for an early metal's d and 0.7 for a metal's p."}, "notes": ["Our DFT code projects the states on free atoms' orbitals, made orthogonal by Löwdin's method, and our own script averages over energy, so counts and shares are approximate.", "A shell's centre is the mean energy of the middle 80% of its filled states, over all its element's atoms, and its marks are the means around their 10% and 90% points. Its count includes its share of the bonds, so a formally empty shell has one too.", "Energies are from the valence-band top, and states are counted down to −17 eV. A shell may have gaps between its marks, so its centre is a mean and needn't be a level. Weight in a distant band can pull a mark far out, and the centre too.", "The shares of the highest filled and the lowest empty state are means over any states that are degenerate with them. Those within 0.3 eV can differ, since a flatter band nearby can outweigh that state.", "The rest of the states lies in shells that aren't named, such as most elements' outer s, or in no orbital, as between the atoms.", "These states are calculated without spin–orbit coupling, which would split Se 4p and Sn 5p.", "The remaining notes are on the crystal's structure and ground state.", "The gap in r²SCAN+rVV10 is typically 20 to 30% too narrow, by our tests."], "caution": "The crystal's structure or ground state is in some doubt; see the notes after the results.", "structure": {"cell": {"a": 17.306, "b": 6.933, "c": 13.136, "beta": 122.57}, "sites": [["Sn", "4a", 0, 0.0895, 0], ["Sn", "4a", 0.0005, 0.3609, 0.2702], ["Sn", "4a", 0.1733, 0.1619, 0.7965], ["Sn", "4a", 0.3161, 0.2933, 0.2008], ["Si", "4a", 0.2511, 0.2337, 0.5811], ["Se", "4a", 0.0178, 0.2447, 0.8202], ["Se", "4a", 0.0963, 0.2483, 0.5146], ["Se", "4a", 0.1432, 0.2159, 0.2097], ["Se", "4a", 0.2828, 0.4908, 0.5081], ["Se", "4a", 0.3008, 0.0278, 0.0285], ["Se", "4a", 0.3394, 0.2318, 0.7869]], "relaxed_in": "r²SCAN+rVV10", "starting_structure": "a calculated one from the Alexandria database"}, "values": {"filled_shells": {"Sn 5s": {"electrons_per_atom": 1.9, "centre_eV": -5.91, "lower_mark_eV": -8.9, "upper_mark_eV": -0.9}, "Sn 5p": {"electrons_per_atom": 1.8, "centre_eV": null, "lower_mark_eV": null, "upper_mark_eV": -1.1}, "Si 3p": {"electrons_per_atom": 2.3, "centre_eV": null, "lower_mark_eV": null, "upper_mark_eV": -3.1}, "Se 4p": {"electrons_per_atom": 4.5, "centre_eV": -3.02, "lower_mark_eV": -6.5, "upper_mark_eV": -1.1}}, "shares_within_0.3_eV_of_the_valence_band_top_percent": {"Se 4p": 59, "Sn 5s": 24, "Sn 5p": 14, "Si 3p": 1, "the rest": 3}, "shares_within_0.3_eV_of_the_conduction_band_bottom_percent": {"Sn 5p": 65, "Se 4p": 15, "Si 3p": 3, "Sn 5s": 2, "the rest": 16}, "shares_of_the_highest_filled_state_percent": {"Se 4p": 60, "Sn 5s": 25, "Sn 5p": 11, "Si 3p": 1, "the rest": 3}, "shares_of_the_lowest_empty_state_percent": {"Sn 5p": 72, "Se 4p": 12, "Si 3p": 2, "Sn 5s": 2, "the rest": 13}}, "ground_state": {"method": "r²SCAN+rVV10", "program": "our DFT code", "energy_above_hull_meV_per_atom": 105, "magnetic_order": "none"}, "notes_on_the_results": {"notes": ["Part of Sn 5p lies far down, among the s bands, which pull its lower mark down to −11.7 eV, and can pull its centre too, which comes out at −3.76 eV, so neither is given as a value.", "Part of Si 3p lies far down, among the s bands, which pull its lower mark down to −13.7 eV, and can pull its centre too, which comes out at −6.80 eV, so neither is given as a value.", "The remaining notes are on the crystal's structure and ground state.", "The crystal's relaxation moved far from the starting structure."]}, "run_times": {"this_property": ["Our DFT code, r²SCAN+rVV10 single point with density of states (22 atoms, 4×4×4 k-mesh, 9×9×9 k-mesh for the density of states): 11 min on 16 vCPUs (Intel Xeon)."]}}